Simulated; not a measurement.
{"formula": "KCr(SO4)2", "space_group": "P-3", "property": "effective masses", "method": {"name": "r²SCAN+U without spin–orbit coupling or phonons, as the bare bands' conductivity masses, averaged over each edge's carriers at 300 K", "program": "The DFT code and BoltzTraP2 26.3.1"}, "notes": ["A carrier's mass is the harmonic mean over directions.", "The distance to the next band is the least at one k-point, among the states within 0.1 eV of the edge.", "A density-of-states mass is that of one band with both spins which would hold as many carriers.", "The moments are held in their order, which a real crystal may have lost at 300 K. Another order, even of nearly the same energy, can halve or double a heavy mass.", "Values are capped at 50 mₑ. A heavier mass is only rough, and the interpolation's noise can make it far too light.", "These masses can depend strongly on the U, and with the same U two codes differed by a quarter in one of our tests. Real carriers in such a crystal may hop as small polarons, which are left out.", "Coordinates of k are in the reciprocal axes of the conventional cell.", "The remaining notes are on the crystal's structure and ground state.", "In our tests on oxides, the gap in r²SCAN with a U missed measured ones by 0.5 eV on average, and was about as often too wide as too narrow.", "r²SCAN+U can choose the wrong magnetic order, or give one to a crystal that really has none."], "caution": "Some of these results are doubtful; see the notes after them.", "values": {"electron_mass_mₑ": 49, "electron_masses_by_direction_mₑ": {"in the ab plane": 37, "along c": "over 50"}, "electron_density_of_states_mass_mₑ": 29, "effective_density_of_conduction_states_at_300_K_per_cm3": 4e+21, "conduction_bottom_at": "near k = (0.16, 0.09, 0.5)", "distance_to_the_next_conduction_band_of_its_spin_eV": 0.0, "distance_to_the_conduction_bottom_of_the_other_spin_eV": 0.78, "hole_mass_mₑ": 12, "hole_masses_by_direction_mₑ": {"in the ab plane": 11, "along c": 14}, "hole_density_of_states_mass_mₑ": 12, "effective_density_of_valence_states_at_300_K_per_cm3": 9.9e+20, "valence_top_at": "near k = (0.67, −0.33, 0.47)", "distance_to_the_next_valence_band_of_its_spin_eV": 0.16, "distance_to_the_valence_top_of_the_other_spin_eV": 0.71}, "structure": {"cell": {"a": 4.769, "c": 8.029}, "sites": [["K", "1a", 0, 0, 0], ["Cr", "1b", 0, 0, 0.5], ["S", "2d", "1/3", "2/3", 0.2898], ["O", "2d", "1/3", "2/3", 0.1093], ["O", "6g", 0.0594, 0.3561, 0.352]], "relaxed_in": "r²SCAN+U (U = 1 eV on Cr)", "starting_structure": "a calculated one from the Open Quantum Materials Database"}, "ground_state": {"method": "r²SCAN+U", "program": "dft", "energy_above_hull_meV_per_atom": 0, "magnetic_order": "ferromagnetic", "kind_of_order_is_decided_in_this_method": false}, "notes_on_the_results": {"notes": ["The conduction band comes within 0.02 eV of its bottom at a point near k = (0.22, 0.02, 0.33) too.", "Electrons, whose edge lies at a point near k = (0.16, 0.09, 0.5): 37.4 mₑ in the ab plane and 130 along c, with a harmonic mean of 49.2. Their band comes within 0.02 eV of that edge at a point near k = (0.22, 0.02, 0.33). Their density-of-states mass, that of one band with both spins which would hold as many carriers as all their valleys do, is 29.5 mₑ. At the edge's own wavevector, the next band of its spin lies 0.03 eV higher. Among the states within 0.1 eV of the edge, that vertical distance falls to zero. The other spin's edge lies about 0.78 eV higher.", "The remaining notes are on the crystal's structure and ground state.", "The magnetic order is undecided, since the lowest states are too close to rank with confidence."], "on_the_method": {"known_error": "We have no test on magnets or on bands as narrow as its electrons' and holes', whose masses depend strongly on the functional and the U, and whose real carriers often hop as small polarons."}}, "run_times": {"this_property": ["r²SCAN+U single point with band energies, 5 runs (12 atoms, 8×8×8 k-mesh, spin-polarised): from 11 s (bands at 2 k-points) to 28 s (bands at 320 k-points) on 16 vCPUs (AMD EPYC), summing to 96 s.", "BoltzTraP2, band interpolation and Boltzmann transport (12 atoms, 5 bands, 326 irreducible k-points): 6 s on 4 vCPUs (Intel Xeon).", "Together these used 26 vCPU-minutes."]}}